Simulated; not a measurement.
{"formula": "Ba5Au2Zn5", "space_group": "C2/m", "property": "electric field gradients and quadrupole couplings", "method": {"name": "r²SCAN", "program": "dft", "known_error": "These runs use's own PAW data, which differ from the ground state's."}, "notes": ["The gradients are for atoms at rest. Vzz is the tensor's principal value of largest size. A coupling is the size of eQVzz/h, for the isotope's tabulated quadrupole moment Q (Stone, IAEA, INDC(NDS)-0833, 2021). A site's number counts its element's sites in the structure's order.", "Spin–orbit coupling is left out, which can move the gradients at and beside Au. In our tests it moved some heavy elements' by next to nothing, and Bi's in Bi₂Se₃ by over half."], "caution": "Some of these results are doubtful; see the notes after them.", "structure": {"cell": {"a": 17.867, "b": 4.457, "c": 12.949, "beta": 131.34}, "sites": [["Ba", "2a", 0, 0, 0], ["Ba", "4i", 0.3138, 0, 0.4212], ["Ba", "4i", 0.3848, 0, 0.1936], ["Au", "4i", 0.3833, 0, 0.7385], ["Zn", "2c", 0, 0, 0.5], ["Zn", "4i", 0.0723, 0, 0.3175], ["Zn", "4i", 0.2905, 0, 0.8403]], "relaxed_in": "r²SCAN", "starting_structure": "a calculated one from the Alexandria database"}, "values": {"sites": {"Ba1": {"Vzz_1e21_V_per_m2": -7.25, "asymmetry": 0.45, "isotope": "137Ba", "quadrupole_coupling_size_MHz": 41.4, "highest_NQR_line_MHz": 21.4}, "Ba2": {"Vzz_1e21_V_per_m2": 6.36, "asymmetry": 0.9, "isotope": "137Ba", "quadrupole_coupling_size_MHz": 36.3, "highest_NQR_line_MHz": 20.4}, "Ba3": {"Vzz_1e21_V_per_m2": -5.42, "asymmetry": 0.7, "isotope": "137Ba", "quadrupole_coupling_size_MHz": 31.0, "highest_NQR_line_MHz": 16.7}, "Au": {"Vzz_1e21_V_per_m2": 25.5, "asymmetry": 0.48, "Vzz_axis": "at 86° to its shortest bond (to Zn)", "isotope": "197Au", "quadrupole_coupling_size_MHz": 338, "highest_NQR_line_MHz": 175}, "Zn1": {"Vzz_1e21_V_per_m2": -1.61, "asymmetry": 0.01, "isotope": "67Zn", "quadrupole_coupling_size_MHz": 4.73, "highest_NQR_line_MHz": 1.42}, "Zn2": {"Vzz_1e21_V_per_m2": 6.12, "asymmetry": 0.53, "isotope": "67Zn", "quadrupole_coupling_size_MHz": 18.1, "highest_NQR_line_MHz": 5.16}, "Zn3": {"Vzz_1e21_V_per_m2": -6.0, "asymmetry": 0.03, "isotope": "67Zn", "quadrupole_coupling_size_MHz": 17.7, "highest_NQR_line_MHz": 5.31}}}, "ground_state": {"method": "r²SCAN", "program": "dft", "energy_above_hull_meV_per_atom": 66, "magnetic_order": "none"}, "notes_on_the_results": {"notes": ["By Löwdin's projections in the DFT code, Au's d orbitals hold 9.73 electrons, and dxy + dx²−y² − (dxz + dyz)/2 − dz² is −0.01, with z along the axis of Vzz. These counts move charge from anions to cations, so they compare only between sites with like neighbours, and to about 0.03 electron. A positive imbalance makes Vzz more positive, but uneven p orbitals, which aren't counted, often outweigh it.", "The gradient at Au is less sure than the known error says. Those of linear gold(I) were 11 to 38% too small, and those of square-planar gold(III) up to 1.9 mm/s off, most of all where the measured one is near zero.", "At Ba1, Ba2, Ba3, Zn1, Zn2 and Zn3, a coarser mesh of k-points may change the gradient by up to a quarter, or by 0.04 × 10²¹ V/m² where it is small.", "Where the asymmetry is near 1, Vzz's sign and axis say little."]}, "run_times": {"this_property": ["r²SCAN single point with electric field gradients (12 atoms, 540 k-points): 2.2 min on 4 vCPUs (Intel Xeon).", "r²SCAN single point with electric field gradients on a coarser k-mesh as a check (12 atoms, 288 k-points): 1.9 min on 4 vCPUs (Intel Xeon).", "r²SCAN single point (12 atoms, 288 k-points): 28 s on 16 vCPUs (AMD EPYC).", "Together these used 24 vCPU-minutes."]}}